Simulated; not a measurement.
{"formula": "Ag3AsO4", "space_group": "C2/c", "property": "dielectric response", "method": {"name": "r²SCAN perturbation theory, at 0 K", "program": "dft", "known_error": "In our tests against measurements, in r²SCAN, electronic permittivities over 5, in transition metals' compounds, were typically 16% too high (12 crystals), and static ones under 20 in those compounds were 13% off (10, mostly measured at room temperature)."}, "notes": ["In our tests on crystals that have gaps under 1.5 eV and no Pb or Bi, the electronic permittivity was up to 40% off.", "The indices and the reflectance, at normal incidence, hold well below the gap and above the vibrations, and the polarisability is by Clausius and Mossotti's relation. A single permittivity is a mean over directions, and the single index and the reflectance follow from the mean electronic permittivity. The principal indices are listed lowest first, and the birefringence is their spread.", "Tensors have x along a and y in the plane of a and b, and a Born tensor is that of the atom at its site's listed position, with a row for each direction of the field. An element's sites are numbered in the structure's order.", "The listed frequencies are harmonic, at Γ and transverse, with each degenerate set given once. Stability away from Γ wasn't calculated.", "The remaining notes are on the crystal's structure and ground state.", "r²SCAN puts Cu's and Ag's filled d levels too high, so such a compound's gap is typically 0.8 to 1.5 eV too narrow, and can close."], "caution": "Some of these results are doubtful; see the notes after them.", "values": {"static_permittivity": 9.61, "electronic_permittivity": 5.05, "ionic_permittivity": 4.57, "refractive_index": 2.25, "principal_refractive_indices": [2.209, 2.255, 2.274], "birefringence": 0.065, "reflectance_below_the_gap": 0.147, "electronic_polarisability_Å3_per_formula_unit": 16.1, "static_permittivity_tensor": [[10.6, 0, 0.31], [0, 9.17, 0], [0.31, 0, 9.05]], "electronic_permittivity_tensor": [[4.94, 0, -0.12], [0, 5.09, 0], [-0.12, 0, 5.11]], "born_charges_e": [{"site": "Ag1", "mean": 1.41, "tensor": [[1.16, -0.24, -0.21], [-0.35, 1.59, -0.16], [-0.21, -0.05, 1.5]]}, {"site": "Ag2", "mean": 1.22, "tensor": [[1.07, -0.28, 0.15], [-0.1, 1.16, -0.36], [0.15, -0.26, 1.44]]}, {"site": "As", "mean": 3.27, "tensor": [[3.35, 0, -0.04], [0, 2.85, 0], [0.5, 0, 3.6]]}, {"site": "O1", "mean": -1.75, "tensor": [[-1.37, -0.03, -0.2], [0.06, -1.78, 0.22], [-0.24, 0.59, -2.1]]}, {"site": "O2", "mean": -1.81, "tensor": [[-1.96, 0.4, 0.17], [0.49, -1.6, -0.07], [-0.05, 0.21, -1.88]]}], "infrared_active_frequencies_cm-1": [37, 44, 61, 66, 69, 72, 93, 103, 114, 135, 177, 189, 226, 228, 267, 333, 364, 366, 425, 427, 751, 756, 768, 775], "permittivity_that_each_adds": [0.18, 0.88, 0.0, 0.02, 0.17, 0.27, 0.0, 0.15, 0.12, 0.75, 0.36, 0.19, 0.06, 0.0, 0.0, 0.09, 0.29, 0.02, 0.2, 0.42, 0.12, 0.1, 0.17, 0.01], "other_optical_frequencies_cm-1": [51, 58, 79, 83, 94, 99, 124, 141, 176, 204, 221, 286, 334, 366, 396, 416, 464, 754, 754, 775, 803], "highest_polar_longitudinal_frequency_cm-1": 810}, "structure": {"cell": {"a": 10.14, "b": 4.985, "c": 10.296, "beta": 115.47}, "sites": [["Ag", "4a", 0, 0, 0], ["Ag", "8f", 0.2348, 0.4473, 0.0924], ["As", "4e", 0, 0.5202, 0.25], ["O", "8f", 0.0897, 0.3252, 0.3973], ["O", "8f", 0.1214, 0.2841, 0.7195]], "relaxed_in": "r²SCAN", "starting_structure": "a guess, made by putting other elements into another crystal's structure, and relaxing or resizing it with learned potentials"}, "ground_state": {"method": "r²SCAN", "program": "dft", "energy_above_hull_meV_per_atom": 0, "magnetic_order": "none"}, "notes_on_the_results": {"notes": ["The k-mesh may be coarse for the vibrations. It wasn't refined further, since a small error in their forces would change the static permittivity by under 4%.", "The least direct gap is only 0.79 eV in r²SCAN, whose gaps are usually too narrow, so the electronic permittivity and the figures that grow with it may be too large. In our tests r²SCAN's ε∞ was 7% above measurement in GaAs, but 29% in Cu₂O, whose band edge has d states.", "Of the 4.57 that the ions add to the mean permittivity, 0.88 comes from the vibration at 44 cm⁻¹ (kinetic energy 89% Ag), 0.75 from that at 135 cm⁻¹ (36% Ag, 33% O and 31% As) and 0.42 from that at 427 cm⁻¹ (84% O and 11% As). The lowest vibration that adds 0.1 or more is at 37 cm⁻¹ (97% Ag), and adds 0.18. The polar vibrations' mean frequency, weighted by what each adds and taken over inverse squares, is 77 cm⁻¹.", "The lowest optical vibration's kinetic energy is 97% Ag, and the highest one's 79% O and 21% As.", "The structure's symmetry forbids piezoelectricity."]}, "run_times": {"this_property": ["r²SCAN DFPT Γ-point phonons, permittivity and Born charges with their ground state (16 atoms, 192 k-points, further k-points of its own for the field's response): 2.2 min on 16 vCPUs (AMD EPYC)."]}}